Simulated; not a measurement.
{"material": "amorphous Tm₀.₇La₀.₃O₁.₂₉N₀.₁₄ on GaN", "family": "amorphous insulators on GaN and silicon carbide", "design": {"channel": "GaN", "host": "Tm", "guest": "La", "share": 0.3, "nitrogen": 0.1}, "what": "one cell of amorphous Tm₀.₇La₀.₃O₁.₂₉N₀.₁₄", "formula": "La12Tm28N6O51", "method": "Quenched from the melt with the learned potential PET-MAD, which also gave the vibrations, and relaxed with its cell in r²SCAN (our DFT code). The gap with vibrations is from one snapshot, so its difference from the gap at rest is noisy. A gap is at Γ. It passes over one filled level for every 20 anions, and up to as many empty ones that are spread over fewer than ten atoms. The optical permittivity is from r²SCAN in VASP.", "check_against_measurements": {"summary": "Barriers for holes were compared with 18 photoemission values from three groups, mostly of simple oxides on GaN. A change of insulator within one group's values was 0.63 eV off, against 1.03 eV for predicting no change, but among the metal oxides alone it was hardly better than predicting no change. Barriers for electrons failed the same check (1.6 eV off, no better than no change), and oxynitrides, the interface's own dipole and the other properties are unchecked.", "properties": {"barrier for holes": {"bar": "missed, with an error in a change of 0.63 eV, where 0.5 was allowed and predicting no change gives 1.03", "least_change_taken_as_resolved": "0.65 eV"}}, "failed": {"barrier for electrons": "an error in a change of 1.63 eV, against a bar of 0.50 and 1.60 for predicting no change"}}, "known_limit": "Against 12 measured cases on GaN and SiC, ten of this method's conduction edges were within about 0.8 eV, as often high as low. MgO's was about 3 eV too low, and that of an oxide of Al and Ti 1.5 eV too high. So a change in the barrier for electrons between insulators was no better than predicting none. Where our DFT code holds a lanthanide's 4f shell in the core, it uses pslibrary's PAW files with an added f projector. That projector was set by agreement with VASP, so a repeat in VASP isn't wholly independent.", "caveats": ["The learned potential treated Tm as Lu. DFT has Tm with its 4f shell in the core, so the edges leave out any 4f levels.", "By our own rule, a cell is partly crystallised if its cations' strongest Bragg peak is over half a perfect crystal's. Glassy ones have 0.15 to 0.4 of it, and some lie between.", "The hybrid's gaps of these glasses can miss those of real films by about 2 eV either way. Silica's is 9.9 eV against a measured 8.9 (Afanas'ev and Stesmans, 2000), and MgO's barriers on GaN are 2.3 eV for holes and 0.1 for electrons, against a measured 1.2 and 2.8 (Supardan and colleagues, 2019)."], "quench_ps": 13.8, "partly_crystallised": false, "density_g_cm3": 8.168, "optical_permittivity_zz": 4.195, "gap_ev": {"r2scan": 3.123, "hse06": 3.926, "dielectric_dependent_pbe0": 4.556, "dielectric_dependent_pbe0_with_vibrations": 4.391}, "cations": {"La": {"anions_around": 6.25, "median_bond_angstrom": 2.494}, "Tm": {"anions_around": 5.857, "median_bond_angstrom": 2.251}}, "largest_force_left_ev_angstrom": 0.026, "structure_from_learned_potential": {"lattice_angstrom": [[11.375, 0.0, 0.0], [0.0, 11.375, 0.0], [0.0, 0.0, 11.375]], "sites_fractional": [["O", 0.7169, 0.1883, 0.3994], ["O", 0.9552, 0.5014, 0.5729], ["O", 0.8493, 0.8384, 0.9186], ["O", 0.7504, 0.4336, 0.4532], ["La", 0.6739, 0.9939, 0.308], ["Tm", 0.6134, 0.4672, 0.9932], ["O", 0.0525, 0.6653, 0.0005], ["La", 0.1843, 0.7527, 0.8362], ["Tm", 0.9165, 0.5269, 0.9703], ["O", 0.6303, 0.8456, 0.7507], ["O", 0.3726, 0.8459, 0.9162], ["La", 0.5262, 0.2141, 0.505], ["O", 0.7545, 0.6132, 0.0295], ["O", 0.0415, 0.7577, 0.494], ["O", 0.8015, 0.7283, 0.5419], ["La", 0.067, 0.9455, 0.5416], ["Tm", 0.9035, 0.7875, 0.366], ["O", 0.2225, 0.437, 0.1714], ["Tm", 0.9589, 0.8145, 0.0687], ["Tm", 0.6705, 0.6134, 0.4488], ["O", 0.3512, 0.7345, 0.6786], ["O", 0.4929, 0.4044, 0.8644], ["Tm", 0.4171, 0.6816, 0.0118], ["N", 0.4749, 0.319, 0.3227], ["Tm", 0.9258, 0.2434, 0.8584], ["Tm", 0.9403, 0.4805, 0.384], ["Tm", 0.2169, 0.8888, 0.221], ["O", 0.9042, 0.9874, 0.4005], ["La", 0.757, 0.4296, 0.6742], ["O", 0.353, 0.0025, 0.1269], ["O", 0.4463, 0.5083, 0.0816], ["Tm", 0.9156, 0.9735, 0.8072], ["Tm", 0.202, 0.1413, 0.6792], ["La", 0.2321, 0.6491, 0.5024], ["Tm", 0.7045, 0.6975, 0.1888], ["Tm", 0.9491, 0.6804, 0.6485], ["Tm", 0.4574, 0.2295, 0.8349], ["N", 0.5297, 0.0003, 0.5867], ["Tm", 0.6658, 0.0723, 0.7459], ["O", 0.2784, 0.2597, 0.7963], ["O", 0.0516, 0.3778, 0.9393], ["Tm", 0.6608, 0.3634, 0.2995], ["Tm", 0.4542, 0.7558, 0.304], ["La", 0.9886, 0.0641, 0.2229], ["Tm", 0.4401, 0.8934, 0.7354], ["O", 0.5043, 0.0455, 0.8564], ["O", 0.3203, 0.1737, 0.5276], ["O", 0.9633, 0.5017, 0.1599], ["O", 0.0635, 0.1064, 0.8183], ["O", 0.9966, 0.2996, 0.331], ["O", 0.0714, 0.1686, 0.5459], ["N", 0.8188, 0.0098, 0.6348], ["O", 0.6106, 0.562, 0.6201], ["O", 0.1576, 0.1902, 0.1626], ["O", 0.3889, 0.2235, 0.0154], ["Tm", 0.4042, 0.482, 0.261], ["La", 0.4367, 0.5521, 0.7187], ["O", 0.8262, 0.6259, 0.3216], ["O", 0.5565, 0.6322, 0.8929], ["Tm", 0.7364, 0.1929, 0.0351], ["O", 0.907, 0.2076, 0.0982], ["N", 0.627, 0.8039, 0.3818], ["O", 0.8963, 0.2806, 0.6787], ["O", 0.4075, 0.6067, 0.3993], ["Tm", 0.1266, 0.6082, 0.1874], ["Tm", 0.7197, 0.7178, 0.8592], ["O", 0.2986, 0.5899, 0.8937], ["O", 0.1652, 0.0281, 0.3528], ["O", 0.8456, 0.5934, 0.791], ["O", 0.1155, 0.6145, 0.7101], ["O", 0.6272, 0.319, 0.1195], ["O", 0.8201, 0.856, 0.1971], ["O", 0.4786, 0.0659, 0.34], ["O", 0.2716, 0.4629, 0.5987], ["O", 0.1157, 0.5489, 0.3653], ["O", 0.312, 0.8378, 0.3896], ["La", 0.2874, 0.4081, 0.9784], ["Tm", 0.8715, 0.1586, 0.5234], ["O", 0.6011, 0.5494, 0.2687], ["O", 0.6008, 0.2437, 0.6994], ["N", 0.0865, 0.954, 0.075], ["Tm", 0.0393, 0.3359, 0.1415], ["O", 0.2654, 0.9701, 0.6523], ["Tm", 0.4955, 0.9503, 0.0237], ["La", 0.1913, 0.236, 0.3794], ["Tm", 0.6858, 0.8746, 0.573], ["La", 0.105, 0.4215, 0.6872], ["N", 0.7942, 0.1081, 0.8797], ["O", 0.7851, 0.3731, 0.9232], ["O", 0.6126, 0.0709, 0.1208], ["O", 0.5433, 0.7903, 0.1228], ["La", 0.2106, 0.0919, 0.9929], ["O", 0.3001, 0.7133, 0.1718], ["O", 0.0287, 0.844, 0.723], ["Tm", 0.4645, 0.1805, 0.1838], ["Tm", 0.3705, 0.9921, 0.4783], ["O", 0.0534, 0.7786, 0.2428]]}, "structure_after_r2scan": {"lattice_angstrom": [[11.121, -0.289, -0.056], [-0.289, 11.737, 0.159], [-0.056, 0.159, 11.375]], "sites_fractional": [["O", 0.7212, 0.1896, 0.3946], ["O", 0.9469, 0.5055, 0.5726], ["O", 0.8364, 0.8378, 0.9258], ["O", 0.7296, 0.433, 0.4619], ["La", 0.6759, 0.9957, 0.3033], ["Tm", 0.6113, 0.4702, 0.9985], ["O", 0.0543, 0.6606, 0.0018], ["La", 0.184, 0.7468, 0.8334], ["Tm", 0.9162, 0.5201, 0.9722], ["O", 0.6341, 0.8519, 0.7475], ["O", 0.3747, 0.837, 0.9125], ["La", 0.5365, 0.2066, 0.498], ["O", 0.7593, 0.6099, 0.0299], ["O", 0.0464, 0.7675, 0.4975], ["O", 0.8, 0.735, 0.5441], ["La", 0.0436, 0.9485, 0.5566], ["Tm", 0.9019, 0.7844, 0.3669], ["O", 0.2152, 0.4359, 0.179], ["Tm", 0.959, 0.8051, 0.0661], ["Tm", 0.6585, 0.614, 0.4529], ["O", 0.354, 0.7371, 0.6759], ["O", 0.515, 0.4072, 0.8515], ["Tm", 0.4146, 0.6783, 0.0138], ["N", 0.4655, 0.3188, 0.3193], ["Tm", 0.9344, 0.2441, 0.8502], ["Tm", 0.9342, 0.4817, 0.386], ["Tm", 0.2178, 0.884, 0.2203], ["O", 0.8908, 0.9767, 0.3999], ["La", 0.7454, 0.4254, 0.6838], ["O", 0.3528, 0.9989, 0.1175], ["O", 0.4409, 0.5041, 0.0821], ["Tm", 0.9153, 0.9743, 0.8207], ["Tm", 0.2099, 0.1403, 0.6772], ["La", 0.2336, 0.662, 0.501], ["Tm", 0.7047, 0.6973, 0.1843], ["Tm", 0.9471, 0.6749, 0.6471], ["Tm", 0.4616, 0.2371, 0.8315], ["N", 0.5351, 0.9998, 0.5773], ["Tm", 0.6692, 0.0741, 0.7433], ["O", 0.2816, 0.2701, 0.7873], ["O", 0.0512, 0.3736, 0.9529], ["Tm", 0.6562, 0.3715, 0.2961], ["Tm", 0.4587, 0.7585, 0.3021], ["La", 0.9853, 0.0484, 0.2217], ["Tm", 0.4403, 0.8963, 0.7298], ["O", 0.4979, 0.0504, 0.8504], ["O", 0.3259, 0.1701, 0.5245], ["O", 0.9551, 0.4918, 0.1671], ["O", 0.0671, 0.1087, 0.8187], ["O", 0.9968, 0.3044, 0.3521], ["O", 0.077, 0.1654, 0.5447], ["N", 0.8337, 0.0197, 0.6378], ["O", 0.6187, 0.5709, 0.635], ["O", 0.1534, 0.1901, 0.1619], ["O", 0.3889, 0.229, 0.0097], ["Tm", 0.4, 0.484, 0.2671], ["La", 0.4348, 0.5593, 0.7233], ["O", 0.8214, 0.6245, 0.3275], ["O", 0.5552, 0.6324, 0.8993], ["Tm", 0.7359, 0.2014, 0.0332], ["O", 0.8928, 0.1988, 0.1293], ["N", 0.6383, 0.8053, 0.374], ["O", 0.9005, 0.2885, 0.6726], ["O", 0.4289, 0.6107, 0.4058], ["Tm", 0.124, 0.6049, 0.1877], ["Tm", 0.7198, 0.7141, 0.8487], ["O", 0.2938, 0.5819, 0.8937], ["O", 0.1696, 0.0205, 0.3525], ["O", 0.8475, 0.5898, 0.796], ["O", 0.1212, 0.6168, 0.7001], ["O", 0.6216, 0.3174, 0.1183], ["O", 0.8286, 0.8517, 0.1941], ["O", 0.4765, 0.0672, 0.3348], ["O", 0.2759, 0.4736, 0.5909], ["O", 0.1122, 0.5559, 0.3697], ["O", 0.3177, 0.8352, 0.3843], ["La", 0.2793, 0.4028, 0.9837], ["Tm", 0.8811, 0.1787, 0.5196], ["O", 0.6, 0.5465, 0.2606], ["O", 0.6085, 0.2414, 0.6949], ["N", 0.0828, 0.9522, 0.0716], ["Tm", 0.0301, 0.3309, 0.1565], ["O", 0.2637, 0.9704, 0.6537], ["Tm", 0.4977, 0.9493, 0.0179], ["La", 0.199, 0.2288, 0.3759], ["Tm", 0.6962, 0.8837, 0.5689], ["La", 0.1091, 0.4271, 0.6757], ["N", 0.799, 0.1111, 0.8833], ["O", 0.7904, 0.368, 0.9245], ["O", 0.6103, 0.0746, 0.1164], ["O", 0.5452, 0.7909, 0.1182], ["La", 0.2086, 0.0937, 0.9928], ["O", 0.3009, 0.7079, 0.1739], ["O", 0.0159, 0.8374, 0.7356], ["Tm", 0.4663, 0.1815, 0.1786], ["Tm", 0.3619, 0.9905, 0.4719], ["O", 0.056, 0.7698, 0.2392]]}, "run_times": ["r²SCAN and HSE06 on the channel's crystal in our DFT code (4 atoms): 11 s on 16 vCPUs (Intel Xeon).", "melt, quench and vibrations of the glass with PET-MAD, 6 runs (97 atoms): 993 to 2,987 s each on 4 vCPUs (AMD EPYC, Intel Xeon).", "r²SCAN relaxation of the glass in our DFT code, 6 runs (97 atoms): 182 to 923 s each on 16 vCPUs (AMD EPYC, Intel Xeon).", "levels of the glass in our DFT code, once with HSE06 and twice with dielectric-dependent PBE0, 6 runs (97 atoms): 268 to 730 s each on 16 vCPUs (AMD EPYC, Intel Xeon).", "melt and quench of the insulator on the channel with PET-MAD, 10 runs (281 atoms): 1,071 to 1,629 s each on 16 vCPUs (AMD EPYC).", "r²SCAN relaxation of the stack in our DFT code, 10 runs (371 atoms): 504 to 968 s each on 16 vCPUs (AMD EPYC, Intel Xeon)."]}